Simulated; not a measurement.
{"material": "amorphous SiO₂/largely crystalline HfO₂ with an oxide layer of 50% Ca and 50% Mg", "family": "dipole layers between amorphous silica and largely crystalline hafnia", "design": {"dopant": "Mg", "codopant": "Ca", "share": 50}, "added_cations_1e14_per_cm2": {"Ca": 3.63, "Mg": 3.63}, "method": "Learned potentials made this structure. NEP89 quenched the two films, and PET-MAD relaxed them, and then, with every mass set to 25 u, melted the middle of the stack at 5000 K, held it at 3200 K for 4.5 ps, cooled it to 1400 K in 9 ps and then to 100 K, and relaxed it. r²SCAN at 500 eV (PAW, Γ point, dipole correction) then relaxed it for up to 12 steps, towards 0.12 eV/Å. Atoms tagged 0 stayed where the potentials put them, and those tagged 2 moved as one body. The undoped stacks' and crystalline oxides' values were calculated beforehand in the DFT code, with the same PAW files. A threshold shift is the vacuum step of a blank, which is the same stack with a layer of HfO₂, less this stack's.", "check_against_measurements": "This method missed its check: for six elements, differences between mean shifts were 0.32 V off, where 0.25 was allowed and predicting no change gives 0.44. That supports a large change's direction, and not its size. The other quantities are unchecked. No measured shift was compared for Ca.", "limits": "There is no silicon channel, gate metal or fixed charge, and the layer was put at the interface by hand. The potentials have no explicit long-range electrostatics. PET-MAD's energies favour large dipoles more than r²SCAN's do, so it probably exaggerates differences between layers. The slab's free faces can set its gap. The melt's height is fixed by an assumed volume for each oxide, which the added thickness mostly repeats.", "note": "This is one small glass. Its step scatters from glass to glass by 0.6 to 1.2 V, depending on the layer, so only the mean of many is a prediction. A state's shares are as the DFT code divides it among the atoms, and another division would give other shares.", "zero_of_the_shifts": "The blank only adds HfO₂ to HfO₂, which should shift nothing, yet its vacuum step lies 0.26 ± 0.05 V from that of the stack with no layer, for an unknown cause. So the zero of these shifts is unsure by about that much, and those from the blank were mostly more negative than the measured ones.", "threshold_shift_of_all_cells_V": {"mean": -0.598, "standard_error": 0.076, "cells": 128, "mean_from_the_stack_with_no_layer": -0.333}, "r2SCAN": {"vacuum_step_hafnia_less_silica_eV": 0.264, "slab_gap_eV": 3.475, "highest_filled_state_shares": {"O": 0.96, "Si": 0.0, "Hf": 0.04, "Mg": 0.0, "Ca": 0.0}, "lowest_empty_state_shares": {"O": 0.61, "Si": 0.13, "Hf": 0.12, "Mg": 0.09, "Ca": 0.06}, "threshold_shift_V": -1.615, "largest_force_left_eV_per_angstrom": 0.102, "dopants": {"Ca": {"effective_coordination_number": 4.09, "oxygen_bond_angstrom": 2.282, "share_of_its_oxygens_on_Si": 0.4, "share_of_its_oxygens_on_Hf": 0.73}, "Mg": {"effective_coordination_number": 4.34, "oxygen_bond_angstrom": 2.034, "share_of_its_oxygens_on_Si": 0.59, "share_of_its_oxygens_on_Hf": 0.59}}, "Si_O_Si_bridges": 42, "oxygens_on_one_Si": 12, "O_O_bonds": 0}, "structure_from_the_learned_potentials": {"cell_angstrom": [10.5, 10.5, 28.0], "elements": "O O O O Si O O Si O Si O Si O O O O O Si Si O O Si Si Si O Si O O O Si O O O Si Si O O O Si O Si O O Si O Si O O Si O O O O O Si O O O O O O Si O Si Si O O O Si O O Si O O Hf O O O O O Hf O Hf Hf O O O Hf Hf O Hf Hf O O Hf Hf O O O O O O O O O Hf O O Hf Hf O O O O O O O Hf O O O Hf Hf Hf O Hf Hf O O O Hf O O O Hf O O O Hf O Hf O Hf O Mg Mg O O O Ca O Mg Ca Ca O O Mg O O Ca", "tags": "1110101011001110101010100111111101010000011100000000000110011100111100011122121222121121222221111111221212212122121121211121112222122112211121221111111111111111", "positions_angstrom": [[0.566, 5.728, 15.628], [7.888, 8.288, 9.849], [10.49, 3.353, 11.472], [5.884, 2.443, 5.519], [9.921, 2.115, 10.675], [0.564, 1.267, 5.434], [5.859, 4.736, 10.254], [8.22, 1.629, 8.319], [8.363, 5.86, 9.551], [4.321, 5.383, 10.264], [4.979, 0.571, 7.284], [3.121, 4.092, 7.702], [5.92, 9.15, 11.581], [0.427, 9.425, 9.766], [9.314, 5.012, 13.771], [8.508, 2.124, 5.279], [9.737, 0.632, 11.518], [9.2, 8.319, 5.896], [1.36, 8.241, 9.057], [8.0, 7.351, 5.29], [5.726, 0.817, 9.944], [5.835, 0.018, 8.537], [7.32, 8.249, 11.431], [1.862, 1.843, 8.796], [3.276, 1.653, 5.65], [4.239, 7.99, 8.988], [8.523, 2.16, 9.822], [3.384, 4.93, 9.041], [1.146, 5.627, 12.996], [0.4, 4.929, 14.252], [7.868, 4.208, 11.737], [0.917, 6.889, 9.752], [7.012, 6.582, 7.567], [7.307, 5.335, 10.708], [3.934, 6.487, 6.189], [4.62, 6.977, 10.191], [9.583, 1.3, 7.516], [5.411, 6.386, 5.494], [4.66, 1.943, 6.469], [0.157, 7.94, 5.247], [6.974, 6.236, 5.966], [1.755, 0.297, 11.704], [3.023, 1.838, 9.967], [8.232, 3.93, 13.327], [1.915, 0.639, 7.704], [9.534, 1.0, 5.912], [1.792, 3.168, 7.834], [2.84, 7.321, 5.329], [8.152, 7.243, 8.527], [7.395, 0.229, 8.131], [2.162, 9.77, 5.444], [4.149, 7.168, 7.63], [7.429, 4.682, 5.648], [3.195, 5.057, 6.414], [1.643, 8.293, 5.826], [4.23, 0.394, 11.977], [2.899, 8.747, 9.432], [9.048, 9.944, 5.645], [7.467, 2.858, 7.561], [7.083, 6.65, 11.672], [3.606, 4.923, 11.59], [5.769, 0.321, 11.479], [4.41, 3.12, 7.558], [1.981, 0.748, 6.059], [2.954, 1.31, 11.537], [0.52, 1.669, 9.604], [5.474, 8.992, 8.772], [2.89, 2.556, 12.544], [7.337, 3.072, 5.953], [9.196, 7.953, 7.499], [1.437, 8.235, 7.423], [0.444, 9.994, 11.271], [2.198, 1.951, 16.199], [7.706, 6.525, 15.668], [2.247, 0.511, 22.325], [0.494, 6.91, 22.749], [6.77, 4.138, 14.1], [2.25, 9.758, 20.741], [1.445, 8.71, 16.509], [5.748, 9.765, 20.738], [9.246, 0.512, 22.323], [5.747, 7.238, 20.938], [9.276, 3.97, 18.456], [5.747, 0.515, 22.322], [6.275, 8.571, 16.799], [0.414, 8.812, 12.379], [5.747, 1.988, 20.932], [6.668, 1.904, 14.89], [7.498, 8.352, 21.221], [7.498, 4.47, 22.694], [5.747, 5.765, 22.326], [0.498, 3.098, 21.223], [3.998, 4.469, 22.698], [0.501, 3.346, 19.082], [0.242, 1.859, 15.955], [2.109, 8.298, 18.398], [0.042, 0.393, 14.494], [4.177, 4.675, 14.58], [1.584, 6.503, 18.008], [0.963, 3.426, 14.448], [0.497, 4.468, 22.694], [9.248, 7.233, 20.928], [7.28, 0.427, 18.644], [7.5, 6.912, 22.748], [7.419, 8.292, 19.14], [7.498, 3.102, 21.22], [2.247, 7.231, 20.935], [7.543, 3.196, 19.095], [3.996, 8.35, 21.225], [7.261, 6.883, 17.627], [7.497, 9.72, 22.696], [0.496, 9.717, 22.692], [4.209, 3.1, 19.039], [2.247, 1.981, 20.934], [5.678, 5.789, 17.116], [5.818, 7.609, 14.242], [3.995, 6.91, 22.753], [5.733, 5.734, 15.148], [9.248, 1.984, 20.934], [0.267, 8.64, 19.036], [10.117, 0.646, 17.461], [0.956, 9.169, 14.376], [3.996, 3.101, 21.223], [7.726, 8.474, 15.035], [6.419, 2.629, 16.64], [10.407, 7.144, 16.769], [2.247, 5.761, 22.327], [5.746, 4.516, 20.74], [3.996, 1.661, 22.749], [3.998, 9.719, 22.698], [5.854, 2.187, 18.464], [7.496, 1.662, 22.747], [9.245, 9.761, 20.738], [8.803, 8.529, 17.02], [5.764, 9.505, 18.541], [9.248, 4.51, 20.737], [0.497, 1.659, 22.752], [9.096, 5.954, 17.965], [9.08, 9.927, 18.546], [7.45, 0.014, 14.887], [9.247, 5.764, 22.321], [9.542, 3.283, 16.638], [0.498, 8.347, 21.22], [2.249, 4.51, 20.742], [4.523, 8.717, 13.254], [8.613, 0.453, 13.184], [8.182, 8.808, 12.681], [9.846, 8.029, 14.851], [2.959, 9.294, 14.214], [2.42, 4.327, 18.49], [4.039, 8.426, 18.995], [1.793, 4.109, 11.961], [4.999, 3.542, 12.66], [3.659, 0.32, 15.872], [4.767, 0.536, 17.802], [4.758, 1.836, 14.518], [2.97, 3.059, 14.706], [6.732, 1.141, 12.426], [8.516, 2.411, 13.806], [10.296, 6.705, 11.615]]}, "structure_after_r2SCAN": {"cell_angstrom": [10.5, 10.5, 28.0], "elements": "O O O O Si O O Si O Si O Si O O O O O Si Si O O Si Si Si O Si O O O Si O O O Si Si O O O Si O Si O O Si O Si O O Si O O O O O Si O O O O O O Si O Si Si O O O Si O O Si O O Hf O O O O O Hf O Hf Hf O O O Hf Hf O Hf Hf O O Hf Hf O O O O O O O O O Hf O O Hf Hf O O O O O O O Hf O O O Hf Hf Hf O Hf Hf O O O Hf O O O Hf O O O Hf O Hf O Hf O Mg Mg O O O Ca O Mg Ca Ca O O Mg O O Ca", "tags": "1110101011001110101010100111111101010000011100000000000110011100111100011122121222121121222221111111221212212122121121211121112222122112211121221111111111111111", "positions_angstrom": [[0.568, 5.584, 15.636], [7.876, 8.284, 9.819], [10.476, 3.342, 11.461], [5.884, 2.443, 5.519], [9.909, 2.108, 10.661], [0.564, 1.267, 5.434], [5.852, 4.735, 10.171], [8.22, 1.629, 8.319], [8.384, 5.852, 9.505], [4.313, 5.368, 10.252], [4.979, 0.571, 7.284], [3.121, 4.092, 7.702], [5.898, 9.093, 11.509], [0.391, 9.449, 9.638], [9.323, 4.961, 13.67], [8.508, 2.124, 5.279], [9.7, 0.596, 11.425], [9.2, 8.319, 5.896], [1.33, 8.227, 9.043], [8.0, 7.351, 5.29], [5.728, 0.819, 9.933], [5.835, 0.018, 8.537], [7.294, 8.203, 11.382], [1.862, 1.843, 8.796], [3.276, 1.653, 5.65], [4.219, 7.985, 8.995], [8.514, 2.176, 9.807], [3.37, 4.947, 9.024], [1.156, 5.658, 12.986], [0.397, 4.897, 14.207], [7.898, 4.17, 11.625], [0.859, 6.882, 9.717], [7.012, 6.582, 7.567], [7.31, 5.298, 10.633], [3.934, 6.487, 6.189], [4.584, 6.973, 10.212], [9.583, 1.3, 7.516], [5.411, 6.386, 5.494], [4.66, 1.943, 6.469], [0.157, 7.94, 5.247], [6.974, 6.236, 5.966], [1.706, 0.244, 11.613], [3.038, 1.8, 9.927], [8.254, 3.864, 13.216], [1.915, 0.639, 7.704], [9.534, 1.0, 5.912], [1.792, 3.168, 7.834], [2.84, 7.321, 5.329], [8.152, 7.243, 8.527], [7.395, 0.229, 8.131], [2.162, 9.77, 5.444], [4.149, 7.168, 7.63], [7.429, 4.682, 5.648], [3.195, 5.057, 6.414], [1.643, 8.293, 5.826], [4.189, 0.307, 11.888], [2.87, 8.719, 9.446], [9.048, 9.944, 5.645], [7.467, 2.858, 7.561], [7.081, 6.605, 11.601], [3.61, 4.862, 11.564], [5.738, 0.26, 11.451], [4.41, 3.12, 7.558], [1.981, 0.748, 6.059], [2.925, 1.233, 11.478], [0.516, 1.694, 9.588], [5.447, 8.996, 8.77], [2.876, 2.47, 12.483], [7.337, 3.072, 5.953], [9.196, 7.953, 7.499], [1.437, 8.235, 7.423], [0.391, 9.956, 11.163], [2.143, 1.702, 15.909], [7.638, 6.416, 15.449], [2.216, 0.421, 22.012], [0.463, 6.82, 22.437], [6.767, 4.05, 13.928], [2.219, 9.668, 20.428], [1.477, 8.738, 16.278], [5.717, 9.675, 20.425], [9.215, 0.422, 22.01], [5.716, 7.148, 20.626], [9.249, 3.885, 18.162], [5.716, 0.425, 22.009], [6.245, 8.469, 16.524], [0.331, 8.736, 12.206], [5.716, 1.898, 20.619], [6.672, 1.807, 14.728], [7.467, 8.262, 20.908], [7.467, 4.38, 22.382], [5.716, 5.674, 22.013], [0.468, 3.008, 20.91], [3.967, 4.379, 22.385], [0.485, 3.279, 18.757], [0.186, 1.748, 15.701], [2.118, 8.358, 18.176], [-0.041, 0.264, 14.271], [4.15, 4.53, 14.419], [1.665, 6.548, 17.793], [0.992, 3.392, 14.267], [0.466, 4.378, 22.382], [9.217, 7.143, 20.616], [7.248, 0.368, 18.355], [7.469, 6.822, 22.435], [7.394, 8.239, 18.843], [7.467, 3.012, 20.908], [2.216, 7.14, 20.622], [7.52, 3.114, 18.799], [3.965, 8.26, 20.912], [7.22, 6.779, 17.401], [7.466, 9.63, 22.383], [0.465, 9.627, 22.379], [4.143, 3.017, 18.739], [2.216, 1.891, 20.621], [5.619, 5.718, 16.933], [5.745, 7.458, 14.021], [3.964, 6.82, 22.44], [5.688, 5.621, 14.97], [9.217, 1.894, 20.621], [0.189, 8.518, 18.702], [10.081, 0.568, 17.215], [0.921, 9.049, 14.212], [3.966, 3.011, 20.91], [7.693, 8.368, 14.846], [6.376, 2.661, 16.407], [10.414, 7.111, 16.67], [2.216, 5.671, 22.014], [5.716, 4.426, 20.427], [3.966, 1.571, 22.436], [3.968, 9.629, 22.386], [5.805, 2.131, 18.194], [7.465, 1.572, 22.434], [9.214, 9.671, 20.425], [8.768, 8.448, 16.763], [5.744, 9.451, 18.242], [9.217, 4.42, 20.424], [0.466, 1.569, 22.44], [9.064, 5.882, 17.735], [9.023, 9.852, 18.28], [7.46, -0.068, 14.779], [9.216, 5.674, 22.008], [9.472, 3.179, 16.345], [0.467, 8.257, 20.908], [2.218, 4.42, 20.429], [4.404, 8.408, 12.985], [8.643, 0.363, 13.12], [8.151, 8.758, 12.628], [9.877, 7.85, 14.679], [2.902, 9.11, 13.923], [2.4, 4.337, 18.201], [4.041, 8.383, 18.712], [1.785, 4.058, 12.045], [4.998, 3.41, 12.554], [3.642, 0.117, 15.571], [4.762, 0.472, 17.473], [4.766, 1.712, 14.346], [2.984, 2.909, 14.579], [6.711, 1.079, 12.382], [8.557, 2.341, 13.662], [10.247, 6.597, 11.585]]}, "run_times": ["melt and quench of 2 cells with the learned potential PET-MAD, 64 runs (160 atoms): 2,110 to 10,808 s each on 4 vCPUs (AMD EPYC, Intel Xeon).", "r²SCAN relaxation, 128 runs (160 atoms): 82 to 822 s each on 16 vCPUs (AMD EPYC, Intel Xeon).", "HSE06 single point, 4 runs (160 atoms): 378 to 899 s each on 16 vCPUs (AMD EPYC, Intel Xeon)."]}